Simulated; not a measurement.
{"formula": "SrMg2MoN4", "space_group": "Pmn2_1", "property": "lattice thermal conductivity", "of": {"temperature_K": 600}, "method": {"name": "the phonons' Boltzmann equation with three-phonon, four-phonon and isotope scattering, and wave-like tunnelling between branches, on forces from r²SCAN", "program": "The DFT code, phono3py 4.13 and FourPhonon 1.3, with our own scripts for the force constants", "known_error": "In our test of r²SCAN near 300 K on 44 crystals that are bonded in three dimensions, it lay typically 13% above single crystals' measured values and 50% above polycrystals', and one in ten was off by a factor of 2."}, "notes": ["The crystal is taken as perfectly ordered, and any mixing of its elements on one kind of site, as in a solid solution, would usually lower the conductivity, and greatly if their masses differ widely.", "The conductivity is a mean over directions, for the perfect lattice as it is at 0 K, whether or not that survives to this temperature.", "The force constants were fitted to the forces in 86 randomly displaced supercells, with Born charges found by perturbation theory with r²SCAN.", "The strongest bonds set the cubic forces' share, which says little of a loosely held atom.", "The carriers' medians are weighted by the heat that each mode carries, and that of the free path needn't be the product of the other two. These medians follow whichever modes still carry the heat, so more scattering can raise them.", "Branches are counted from the lowest at each wavevector.", "The phonons' mesh has 441 wavevectors, and a listed mode's share of the heat is that of all its equivalent wavevectors together. The modes nearest Γ also stand for the longer waves that the mesh misses, so their shares, and those of the lowest frequencies, depend on the mesh.", "Tunnelling between branches is in the conductivity, and is left out of the shares of the heat and of the medians.", "An element's sites are numbered in the order in which the structure lists them.", "Wavevectors q are in the reciprocal axes of the conventional cell.", "The remaining notes are on the crystal's structure and ground state.", "The gap in r²SCAN is typically 20 to 30% too narrow, by our tests."], "structure": {"cell": {"a": 7.458, "b": 5.736, "c": 5.467}, "sites": [["Sr", "2a", 0, 0.1821, 0], ["Mg", "4b", 0.2467, 0.3286, 0.4843], ["Mo", "2a", 0, 0.8035, 0.4766], ["N", "2a", 0, 0.1313, 0.5218], ["N", "2a", 0, 0.7565, 0.1394], ["N", "4b", 0.2009, 0.6647, 0.6103]], "relaxed_in": "r²SCAN", "starting_structure": "a calculated one from the Alexandria database"}, "values": {"conductivity_W_per_m_K": 4.1, "conductivity_by_axis_W_per_m_K": {"a": 5.4, "b": 2.9, "c": 3.8}, "isotopically_pure_conductivity_W_per_m_K": 4.1, "conductivity_in_100_nm_grains_W_per_m_K": 2.8, "conductivity_by_axis_within_one_100_nm_grain_W_per_m_K": {"a": 3.6, "b": 2.0, "c": 2.8}, "frequency_below_which_heat_is_carried_in_100_nm_grains_cm-1": {"50%": 69, "90%": 257}, "percent_of_heat_by_the_lowest_three_branches_in_100_nm_grains": 65, "lattice_thermal_diffusivity_mm2_per_s": 1.6, "isochoric_heat_capacity_MJ_per_m3_K": 2.6, "heat_carriers": {"median_free_path_nm": 42, "median_speed_km_per_s": 3.3, "median_lifetime_ps": 9.1, "percent_of_heat_capacity_that_carries_half_the_heat": 0.43}, "frequency_below_which_heat_is_carried_cm-1": {"50%": 56, "90%": 213}, "percent_of_heat_by_frequency_cm-1": {"0 to 50": 46, "50 to 100": 32, "100 to 150": 6, "150 to 200": 5, "200 to 250": 5, "250 to 300": 2, "over 300": 5}, "percent_of_heat_by_branch": {"1": 23, "2": 32, "3": 21, "4": 2, "5": 3, "6": 1, "7 to 48": 18}, "modes_that_carry_the_most_heat": [{"branch": 2, "at": "q = (1/7, 0, 0)", "equivalent_wavevectors": 2, "frequency_cm-1": 26, "speed_km_per_s": 4.1, "lifetime_ps": 97, "percent_of_heat": 5.6}, {"branch": 3, "at": "q = (1/7, 0, 0)", "equivalent_wavevectors": 2, "frequency_cm-1": 42, "speed_km_per_s": 6.4, "lifetime_ps": 29, "percent_of_heat": 4.1}, {"branch": 2, "at": "q = (0, 0, 1/9)", "equivalent_wavevectors": 2, "frequency_cm-1": 26, "speed_km_per_s": 3.7, "lifetime_ps": 70, "percent_of_heat": 3.6}, {"branch": 3, "at": "q = (1/7, 1/7, 1/9)", "equivalent_wavevectors": 8, "frequency_cm-1": 79, "speed_km_per_s": 5.8, "lifetime_ps": 6.9, "percent_of_heat": 2.9}, {"branch": 2, "at": "q = (1/7, 1/7, 0)", "equivalent_wavevectors": 4, "frequency_cm-1": 37, "speed_km_per_s": 3.4, "lifetime_ps": 33, "percent_of_heat": 2.9}, {"branch": 1, "at": "q = (1/7, 0, 0)", "equivalent_wavevectors": 2, "frequency_cm-1": 24, "speed_km_per_s": 3.8, "lifetime_ps": 58, "percent_of_heat": 2.9}, {"branch": 2, "at": "q = (0, 1/7, 0)", "equivalent_wavevectors": 2, "frequency_cm-1": 33, "speed_km_per_s": 3.7, "lifetime_ps": 39, "percent_of_heat": 2.6}, {"branch": 2, "at": "q = (0, 1/7, 1/9)", "equivalent_wavevectors": 4, "frequency_cm-1": 42, "speed_km_per_s": 3.6, "lifetime_ps": 26, "percent_of_heat": 2.6}], "heat_capacity_weighted_anharmonic_linewidth_percent_of_frequency": 2.9, "cubic_forces_at_classical_thermal_displacements_percent_of_harmonic": 21, "four_phonon_percent_of_heat_carrying_phonons_scattering": 7, "tunnelling_percent_of_conductivity": 10}, "ground_state": {"method": "r²SCAN", "program": "dft", "energy_above_hull_meV_per_atom": 25, "magnetic_order": "none"}, "notes_on_the_results": {"notes": ["The conductivity would be 7% higher without four-phonon scattering, and unchanged in the relaxation-time approximation.", "Our own correction for the longest sound waves, which phono3py's mesh samples poorly, gives 16% of the conductivity.", "The grains' walls are taken to scatter every phonon. The conductivity in grains includes 0.39 W/(m K) of tunnelling, which was calculated again with the walls' scattering added to the modes' widths. The values by axis within one grain include tunnelling.", "Tunnelling isn't calculated again for the mean values without four-phonon scattering and with one isotope of each element, but is held at 0.39 W/(m K).", "By the fitted force constants, the lowest optical mode at Γ is 101 cm⁻¹, moving the atoms mostly along a, with 68% of its kinetic energy on Sr, 17% on N (17% on N3) and 14% on Mo; and the lowest mode of the waves that double the cell, at q = (1/2, 1/2, 0), is 59 cm⁻¹, moving the atoms mostly along b, with 61% of its kinetic energy on Sr, 18% on Mo and 15% on N. A mode can be low because its atoms are heavy, so these shares needn't show which atom is held most loosely.", "A separate calculation of its harmonic spectrum, by frozen waves, found no imaginary mode at its own wavevectors."]}, "run_times": {"this_property": ["Drawing of randomly displaced supercells: 2 s on 4 vCPUs (Intel Xeon).", "r²SCAN single point, 60 runs: from 8 s (80 atoms, 4 k-points) to 18 s (80 atoms, 2×2×2 k-mesh) on 16 vCPUs, summing to 12 min.", "r²SCAN single point, 30 runs: from 13 s (48 atoms, 6 k-points) to 32 s (48 atoms, 2×2×2 k-mesh) on 4 vCPUs (AMD EPYC), summing to 11 min.", "r²SCAN DFPT permittivity and Born charges with their ground state (16 atoms, 36 k-points, further k-points of its own for the field's response): 12 s on 16 vCPUs (AMD EPYC).", "phono3py and FourPhonon, phonon Boltzmann transport with three-phonon scattering and randomly sampled four-phonon processes, after a fit of force constants to given forces (16 atoms, 441 three-phonon q-points): 3.4 min on 16 vCPUs (AMD EPYC).", "Together these used 4.9 vCPU-hours."]}}